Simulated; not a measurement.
{"formula": "SrCd3Br8", "space_group": "R-3m", "property": "Bader charges", "method": {"name": "r²SCAN+rVV10, with Bader's analysis of the density", "program": "our DFT code", "known_error": "In our tests on over 100 crystals, our DFT code's and VASP's mean charges of an element differed by 0.01 e in the median, and by about 0.3 e at most, in perchlorates, where our DFT code's match a calculation with all the electrons."}, "notes": ["A Bader charge is not an oxidation state: in a salt it's usually smaller, and in an alloy it also counts how the atoms share the space.", "Our own script averages the atoms' charges, and gives any maximum of the density on a bond between two like atoms of a non-metal or metalloid to those atoms.", "The remaining notes are on the crystal's structure and ground state.", "The gap of a halide in r²SCAN+rVV10 is typically 25 to 35% too narrow, by our tests."], "structure": {"cell": {"a": 8.217, "c": 18.88}, "sites": [["Sr", "3a", 0, 0, 0], ["Cd", "9e", 0.5, 0, 0], ["Br", "6c", 0, 0, 0.2513], ["Br", "18h", 0.155, 0.845, 0.5827]], "relaxed_in": "r²SCAN+rVV10", "starting_structure": "a calculated one from the Alexandria database"}, "values": {"mean_charges_e": {"Sr": 1.57, "Cd": 1.08, "Br": -0.6}, "mean_basin_volumes_Å3": {"Sr": 18.6, "Cd": 17.3, "Br": 36.8}}, "ground_state": {"method": "r²SCAN+rVV10", "program": "our DFT code", "energy_above_hull_meV_per_atom": 38, "magnetic_order": "none"}, "run_times": {"this_property": ["Our DFT code, r²SCAN+rVV10 single point with Bader charges (12 atoms, 5×5×5 k-mesh): 36 s on 4 vCPUs (Intel Xeon)."]}}